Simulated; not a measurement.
{"formula": "MgHfPd2Cu2Al2", "space_group": "P-4m2", "property": "relaxed structure and formation energy", "method": {"name": "r²SCAN", "program": "dft", "known_error": "On alloys and other crystals with few anions or none in our tests, it missed measured formation enthalpies by 0.05 eV per atom and volumes by 1.5% on average. Its competing phases and elements may have used any of our builds. Put on one zero, their energies agreed within 0.13 meV per atom in nine of ten, but about one magnetic run in fifty ended in another state."}, "notes": ["A learned potential took the relaxation's first steps, and DFT finished it. No distortion of lower symmetry was looked for, except any that an order of spins or orbitals brings, so the crystal may be unstable against one.", "The values with spin–orbit coupling rest on a further run, with no atom moved. All the others leave it out.", "The hull is built from a list of measured and predicted phases of these elements, in the same method. Most of those were relaxed by a learned potential and then loosely by DFT, which in a few left the potential's cell as it was.", "In our tests the cohesive energies of 22 transition metals missed by 0.4 eV per atom on average, and a compound carries its elements' errors in proportion.", "The states at the Fermi level are averaged over about 0.1 eV.", "A label such as Al1 counts that element's sites, in the structure's order.", "Our list of phases has no other structure of this formula, so none was compared."], "values": {"formation_energy_eV_per_atom": -0.53, "energy_above_hull_meV_per_atom": 81, "cohesive_energy_eV_per_atom": 4.44, "band_gap_eV": 0.0, "states_at_fermi_level_per_eV_per_atom": 0.38, "unenhanced_sommerfeld_coefficient_mJ_per_K2_per_mol_of_atoms": 0.9, "density_g_per_cm3": 8.2, "volume_Å3_per_atom": 15.11, "magnetic_order": "none", "formation_energy_with_spin_orbit_eV_per_atom": -0.53, "band_gap_with_spin_orbit_eV": 0.0, "states_at_fermi_level_with_spin_orbit_per_eV_per_atom": 0.38, "dimensions_of_bonding": 3, "is_polar": false, "nearest_neighbours_Å": {"Cu–Al": 2.68, "Hf–Pd": 2.68, "Mg–Cu": 2.68, "Pd–Al": 2.68}, "neighbours": {"Mg": "4 Cu at 2.68 Å, 4 Pd at 2.72 Å and 6 Al (2 at 3.07 and 4 at 3.14 Å)", "Hf": "4 Pd at 2.68 Å, 4 Cu at 2.72 Å and 6 Al (2 at 3.07 and 4 at 3.14 Å)", "Pd": "2 Hf at 2.68 Å, 4 Al (2 at 2.68 and 2 at 2.72 Å), 2 Mg at 2.72 Å and 6 Cu (2 at 3.07 and 4 at 3.14 Å)", "Cu": "2 Mg at 2.68 Å, 4 Al (2 at 2.68 and 2 at 2.72 Å), 2 Hf at 2.72 Å and 6 Pd (2 at 3.07 and 4 at 3.14 Å)", "Al1": "4 Cu at 2.68 Å, 4 Pd at 2.72 Å, 2 Hf at 3.07 Å and 4 Mg at 3.14 Å", "Al2": "4 Pd at 2.68 Å, 4 Cu at 2.72 Å, 2 Mg at 3.07 Å and 4 Hf at 3.14 Å"}, "lowest_mixture_of_other_formulas": [{"formula": "MgPd2Al", "space_group": "P4/mmm", "share_of_atoms": 0.431, "formation_energy_eV_per_atom": -0.838, "structure_is_from": "Alexandria"}, {"formula": "Hf6Cu16Al7", "space_group": "Fm-3m", "share_of_atoms": 0.403, "formation_energy_eV_per_atom": -0.364, "structure_is_by_analogy": true}, {"formula": "Hf3PdCu2Al3", "space_group": "P-62m", "share_of_atoms": 0.125, "formation_energy_eV_per_atom": -0.579, "structure_is_from": "our own calculations"}, {"formula": "Mg5Pd6Al", "space_group": "Immm", "share_of_atoms": 0.042, "formation_energy_eV_per_atom": -0.761, "structure_is_from": "Alexandria"}], "energy_above_that_mixture_meV_per_atom": 81}, "structure": {"cell": {"a": 4.437, "c": 6.141}, "sites": [["Mg", "1a", 0, 0, 0], ["Hf", "1c", 0.5, 0.5, 0.5], ["Pd", "2g", 0, 0.5, 0.2551], ["Cu", "2g", 0, 0.5, 0.7555], ["Al", "1b", 0.5, 0.5, 0], ["Al", "1d", 0, 0, 0.5]], "relaxed_in": "r²SCAN", "before_relaxation": {"source": "a calculated one from the Open Quantum Materials Database", "space_group": "P-4m2", "cell": {"a": 4.456, "c": 6.201}, "sites": [["Mg", "1a", 0, 0, 0], ["Hf", "1c", 0.5, 0.5, 0.5], ["Pd", "2g", 0, 0.5, 0.2535], ["Cu", "2g", 0, 0.5, 0.7575], ["Al", "1b", 0.5, 0.5, 0], ["Al", "1d", 0, 0, 0.5]]}}, "notes_on_the_results": {"notes": ["The formation energy is relative to hcp Mg, hcp Hf, fcc Pd (ferromagnetic in r²SCAN, unlike the real metal; the moments lower that metal by about 10 meV per Pd atom), fcc Cu and fcc Al.", "No lower state came from starting with parallel or opposed spins."]}, "run_times": {"relaxation_and_ground_state": ["The learned potential PET-MAD, first guess at the structure, which DFT may not use (8 atoms): 13 s on 4 vCPUs (AMD EPYC).", "r²SCAN single point, 9 runs: from 14 s (8 atoms, 256 k-points, light settings) to 44 s (16 atoms, 128 k-points, spin-polarised, light settings) on 4 vCPUs (Intel Xeon), summing to 4.0 min.", "r²SCAN single point (16 atoms, 128 k-points, spin-polarised, light settings): 22 s on 16 vCPUs (Intel Xeon).", "r²SCAN relaxation (8 atoms, 294 k-points, 6 steps): 39 s on 4 vCPUs (Intel Xeon).", "r²SCAN relaxation (8 atoms, 720 k-points, 4 steps): 8 s on 16 vCPUs (AMD EPYC).", "r²SCAN single point with band energies (8 atoms, 392 k-points, bands at 186 k-points): 36 s on 4 vCPUs (Intel Xeon).", "r²SCAN single point with density of states (8 atoms, 245 k-points, 1,960-point k-mesh for the density of states): 21 s on 4 vCPUs (Intel Xeon).", "r²SCAN+SOC single point with density of states (8 atoms, 245 k-points, 1,960-point k-mesh for the density of states): 28 s on 16 vCPUs (Intel Xeon).", "Together these used 39 vCPU-minutes."]}}